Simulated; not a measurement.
{"title": "V dissolved in ZrC", "series": ["Guests in ZrC, between the sites", "Guests in ZrC, on the Zr site", "V in conducting carbides, between the sites", "V in conducting carbides, on a metal's site"], "method": "Plane-wave PAW DFT in our DFT code, in a neutral periodic cell of the ideal crystal, of fixed size, at 0 K, with no zero-point energy or spin–orbit coupling. The learned potentials PET-MAD-S 1.6 and PET-OMat-S 1.0 proposed starting structures, and give none of the values. r²SCAN relaxed them with quicker settings: a 2×2×2 k-mesh, a smearing of 0.2 eV, coarser grids, larger cores for a host's late metals, and plane waves that fade out around 390 eV. r²SCAN's energies are single points at those structures, on a 5×5×5 mesh (interpolated from a coarser one) with that cutoff at 390 eV and a search for lower electronic and magnetic states, and are extrapolated from a smearing of 0.1 eV to none. PBEsol, RPBE and optB86b-vdW gave single points on the coarse mesh, with spin only where r²SCAN has moments and with those structures stretched to each one's own lattice, and take r²SCAN's correction for the mesh.", "definitions": "A solution energy is that of putting one guest atom in the crystal, and is positive where that costs energy. The guest comes from body-centred cubic V. A removed host atom goes to a reservoir at either of two limits. Each is where the host meets that pure element (hexagonal close-packed Zr; diamond) or, if that comes first, where the other element's vacancies cost nothing. Each method has its own limits, which are named as in r²SCAN. These are outer bounds, which ignore antisites, the host's other compounds and any that the guest would form. A relaxation volume is by how much the defect would swell a free crystal, from the cell's pressure. The strain energy is roughly what that swelling would take off the solution energy, and hasn't been taken off. A route's highest saddle includes the making of any vacancy, and so is its activation energy in equilibrium, along its easiest direction. Routes and sites that aren't listed aren't compared, and may be lower.", "known_errors": "These solution energies haven't been checked against measurements. Interstitials' barriers in compounds haven't been checked against measurements. In compounds, activation energies were on average 51% off the measured ones, and 9 of 10 were too high. That misses our mark for the values. In tests, a final mesh 1.6 times as dense moved 9 solution energies by 0.03 eV on average (0.9% of their size, and 0.06 eV at most). Cells of twice the size moved 15 solution energies by 0.05 eV on average (1.4% of their size, and 0.19 eV at most). VASP in our DFT code's place moved 9 solution energies by 0.01 eV on average (0.3% of their size, and 0.03 eV at most).", "doubts": ["Some of these results are doubtful; see the notes after them."], "host": {"name": "ZrC", "structure": "rock salt", "space_group": "Fm-3m (225)", "r²SCAN lattice constants, Å": [4.712, 4.712, 4.712], "r²SCAN bulk modulus, GPa": 230, "supercell": "128 sites, at least 13.33 Å from their images", "formation energy, eV per atom": {"r²SCAN": -1.06, "PBEsol": -0.93, "RPBE": -0.92, "optB86b-vdW": -0.99}, "r²SCAN mean Bader charges, e": {"Zr": 2.0, "C": -2.0}, "r²SCAN chemical potentials, in eV from the pure elements'": {"Zr-rich (where C vacancies cost nothing)": {"Zr": -0.98, "C": -1.14}, "C-rich": {"Zr": -2.13, "C": 0.0}}}, "sites": {"on the Zr site": {"solution energy, eV": {"against pure Zr": {"r²SCAN": 2.07, "PBEsol": 1.9, "RPBE": 1.87, "optB86b-vdW": 1.94}, "Zr-rich (where C vacancies cost nothing)": {"r²SCAN": 1.09, "PBEsol": 1.0, "RPBE": 0.9, "optB86b-vdW": 1.15}, "C-rich": {"r²SCAN": -0.06, "PBEsol": 0.03, "RPBE": 0.03, "optB86b-vdW": -0.03}}, "agreement": "r²SCAN, PBEsol, RPBE and optB86b-vdW put its value against pure Zr from 1.87 to 2.07 eV, a spread of 10% of r²SCAN's value.", "in r²SCAN": {"guest's nearest atoms' distances, Å": {"C": [2.23, 2.24, 2.26, 2.26, 2.29, 2.29]}, "guest's Bader charge, e": 1.63, "guest's Bader volume, Å³": 9.1, "guest's moment, μB": 0.0, "relaxation volume, Å³": -8.2, "those distances in the perfect crystal, Å": {"C": [2.36, 2.36, 2.36, 2.36, 2.36, 2.36]}, "guest's distance from the site, Å": 0.02, "largest move of a host atom, Å": 0.1, "strain energy of the fixed cell, eV": 0.03, "atoms around the guest (x y z from it, Å)": "C 0.01 -2.23 0.00; C -2.24 0.02 0.00; C 0.01 0.02 -2.26; C 0.01 0.02 2.26; C 2.29 0.02 0.00; C 0.01 2.29 0.00; Zr -2.32 -2.32 0.00; Zr 0.02 -2.32 -2.34; Zr -2.32 0.02 -2.34; Zr 0.02 -2.32 2.34; Zr -2.32 0.02 2.34; Zr 2.36 -2.32 0.00; Zr -2.32 2.36 0.00; Zr 2.36 0.02 -2.34; Zr 2.35 0.02 2.34; Zr 0.02 2.36 -2.34; Zr 0.02 2.36 2.34; Zr 2.35 2.36 0.00"}}, "added, as an interstitial": {"solution energy, eV": {"r²SCAN": 5.51, "PBEsol": 5.95, "RPBE": 5.66, "optB86b-vdW": 5.86}, "agreement": "r²SCAN, PBEsol, RPBE and optB86b-vdW put it from 5.51 to 5.95 eV, a spread of 8% of r²SCAN's value.", "in r²SCAN": {"form": "The guest lies off the sites, 2.03 Å from the nearest.", "guest's nearest atoms' distances, Å": {"C": [1.93, 1.93, 1.93, 1.94], "Zr": [2.43, 2.43, 2.43, 2.43]}, "guest's Bader charge, e": 1.16, "guest's Bader volume, Å³": 7.6, "guest's moment, μB": 0.0, "relaxation volume, Å³": 20.5, "atoms around the guest (x y z from it, Å)": "C 1.12 -1.12 1.12; C -1.12 1.12 1.12; C 1.12 1.12 -1.12; C -1.12 -1.12 -1.12; Zr 1.39 -1.41 -1.41; Zr -1.41 1.39 -1.41; Zr -1.41 -1.41 1.39; Zr 1.40 1.40 1.40", "strain energy of the fixed cell, eV": 0.18}}}, "compared": {"Zr-rich (where C vacancies cost nothing)": {"lowest of these sites": {"r²SCAN": "Zr site", "PBEsol": "Zr site", "RPBE": "Zr site", "optB86b-vdW": "Zr site"}, "each route's highest saddle over the guest on its lowest site, eV": {"as an interstitial": {"r²SCAN": 6.33, "PBEsol": 6.54, "RPBE": 6.4, "optB86b-vdW": 6.31}, "by Zr vacancies": {"r²SCAN": 11.35, "PBEsol": 11.71, "RPBE": 10.45, "optB86b-vdW": 11.82}}, "lowest of these routes": {"r²SCAN": "as an interstitial", "PBEsol": "as an interstitial", "RPBE": "as an interstitial", "optB86b-vdW": "as an interstitial"}}, "C-rich": {"lowest of these sites": {"r²SCAN": "Zr site", "PBEsol": "Zr site", "RPBE": "Zr site", "optB86b-vdW": "Zr site"}, "each route's highest saddle over the guest on its lowest site, eV": {"as an interstitial": {"r²SCAN": 7.47, "PBEsol": 7.5, "RPBE": 7.27, "optB86b-vdW": 7.5}, "by Zr vacancies": {"r²SCAN": 10.2, "PBEsol": 10.75, "RPBE": 9.58, "optB86b-vdW": 10.63}}, "lowest of these routes": {"r²SCAN": "as an interstitial", "PBEsol": "as an interstitial", "RPBE": "as an interstitial", "optB86b-vdW": "as an interstitial"}}}, "notes_on_the_results": {"doubts": ["The route by Zr vacancies has doubts, which its own record lists."]}, "run_times": ["r²SCAN relaxation of the perfect supercell, in our DFT code (128 atoms): 56 s on 16 vCPUs (AMD EPYC).", "r²SCAN single points at the full cutoff, on the fine mesh with a search for lower electronic states, and on the coarse mesh, in our DFT code (128 atoms): 667 s on 16 vCPUs (AMD EPYC).", "single points in PBEsol, RPBE, optB86b-vdW, in our DFT code (128 atoms): 83 s on 8 vCPUs (AMD EPYC).", "relaxations of a reference crystal or molecule in each functional, in our DFT code, 8 runs (1 to 8 atoms): 4 to 14 s each on 8 vCPUs (AMD EPYC).", "a search for single sites' forms with the learned potential PET-OMat-S 1.0, which only proposes structures (128 atoms): 105 s on 4 vCPUs (AMD EPYC).", "r²SCAN relaxations of one site, in our DFT code (128 atoms): 235 s on 8 vCPUs (AMD EPYC 9755).", "r²SCAN single points at the full cutoff, on the fine mesh with a search for lower electronic states, and on the coarse mesh, in our DFT code, 3 runs (128 to 129 atoms): 29 to 33 s each on one H100.", "single points in PBEsol, RPBE, optB86b-vdW, in our DFT code, 2 runs (128 to 129 atoms): 9 to 17 s each on one H100.", "a search for forms and paths with the learned potential PET-OMat-S 1.0, which only proposes structures (129 atoms): 585 s on 8 vCPUs (AMD EPYC).", "a stretch of the search for the lowest path, which is many r²SCAN relaxations and elastic bands, in our DFT code (129 atoms): 123 s on one H100."]}